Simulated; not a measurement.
{"material": "Fm-3m Pt(111) on Pm-3m ScPd₃(111)", "family": "joints between two conductors", "design": {"substrate": "ScPd3", "film": "Pt", "fit": 1}, "method": "One abrupt interface between two stoichiometric slabs in vacuum, at 0 K, with the film strained to the substrate. Indices are on the axes of each space group's standard setting. Each crystal was relaxed beforehand in r²SCAN+rVV10 in VASP. The learned potential PET-MAD ranked its faces and endings, and with D3 chose the arrangement, and but for magnetic metals and some other magnets set the film's thinning and inner displacements and each slab's far face, which DFT holds as they are. r²SCAN+rVV10 in our DFT code (PAW, 480 eV, dipole correction) relaxed up to 6 Å on each side of the interface, and the same atoms of each slab alone, for up to three pairs of endings. The values are those of the pair with the highest work of separation less the cost of its two cuts, which is the potential's less what the bare slabs gain in DFT.", "check_against_measurements": {"summary": "The works were compared with published values for 30 pairs. The 6 pairs of solid elements, whose values rest on estimated surface energies, were 0.27 J/m² off (root mean square), but the 24 of a metal on a carbide, nitride or boride, mostly measured as liquid drops and then raised by 28% (the median by which the solid metals' calculated surface energies exceed their liquids' measured surface tensions), were 1.3 J/m² too high on average, and their differences hardly beat predicting none (1.15 against 1.26 J/m²). The work functions of 41 faces, nearly all of elements, were 0.31 eV off, and 0.11 eV too low on average. Works between other compounds, and the distance, are unchecked. About a fifth of the library was added after this comparison: most of its magnets, ordered alloys and semimetals, every crystal of over 24 atoms, and those with Pr, Nd or a noble gas.", "properties": {"work of separation": {"bar": "missed, with an error in a change of 1.18 J/m², against a bar of 0.45 and 1.44 for predicting no change", "least_change_taken_as_resolved": "1.45 J/m²"}, "contact potential": {"bar": "missed, with an error in a change of 0.41 eV, against a bar of 0.30 and 0.82 for predicting no change", "least_change_taken_as_resolved": "0.45 eV"}}}, "warnings": ["Nothing tests how far the two crystals would react in time, or whether this interface could be grown. Other faces, endings or oxygen contents can give very different values."], "substrate": {"formula": "ScPd3", "space_group": "Pm-3m", "lattice_lengths_A": [3.966, 3.966, 3.966], "face": "(111)", "cells_in_the_ending": 1, "outer_planes_before_relaxing": "ScPd₃, ScPd₃ at 2.3 Å", "on_the_relaxed_bare_face": "each element's outermost atom lies at a depth of 0.0 Å for Pd and 0.1 Å for Sc", "bare_work_function_eV": 4.51}, "film": {"formula": "Pt", "space_group": "Fm-3m", "lattice_lengths_A": [3.935, 3.935, 3.935], "face": "(111)", "cells_in_the_ending": 1, "outer_planes_before_relaxing": "Pt, Pt at 2.3 Å", "note": "The lattice lengths are the unstrained crystal's, and the bare levels the strained film's.", "bare_work_function_eV": 5.83}, "fit": "4 cells of Pt(111) on 1 of ScPd₃(111), with [01-1] along [10-1], in 27.2 Å² and 48 atoms; the film is strained by +0.8% and +0.8% in the plane and −0.9% along its normal", "values": {"work_of_separation_J_per_m2": 4.26, "shortest_distance_across_A": 2.77, "contact_potential_eV": 1.32}, "standard_errors": {}, "definitions": {"work_of_separation_J_per_m2": "The energy to part the interface into two relaxed slabs, with the film still strained.", "shortest_distance_across_A": "The shortest distance between an atom of the substrate and one of the film.", "contact_potential_eV": "The film's work function less the substrate's, on the bare faces that join."}, "search": ["the learned potential PET-MAD, with D3's dispersion, relaxed 32 placings, and has a work of separation of 4.37 J/m² for this one", "ScPd₃ ends, before relaxing and in one cell of its face, in ScPd₃, ScPd₃ at 2.3 Å"], "other_endings": [], "bonding": "shortest distance across 2.77 Å (Pt–Pd, the film's atom first); contacts within 1.17 times their covalent radii and 0.7 Å of both atoms' shortest: Pt–Pd 33.0 per nm² at 2.77–2.79 Å, Pt–Sc 11.0 per nm² at 2.79–2.80 Å", "structure": {"cell_A": [[5.608, 0.0, 0.0], [-2.804, 4.857, 0.0], [0.0, 0.0, 38.4]], "symbols": "Sc Pd Pd Pd Sc Pd Pd Pd Sc Pd Pd Pd Sc Pd Pd Pd Sc Pd Pd Pd Sc Pd Pd Pd Pt Pt Pt Pt Pt Pt Pt Pt Pt Pt Pt Pt Pt Pt Pt Pt Pt Pt Pt Pt Pt Pt Pt Pt", "substrate_atoms": 24, "positions_from_the_learned_potential_A": [[2.8, 1.62, 6.83], [-1.39, 4.04, 6.76], [-0.0, 1.64, 6.75], [1.38, 4.04, 6.76], [-0.01, 3.24, 8.99], [4.21, 0.81, 9.02], [2.8, 3.24, 9.02], [1.4, 0.81, 9.02], [5.61, -0.0, 11.29], [1.4, 2.43, 11.29], [2.8, -0.0, 11.29], [-1.4, 2.43, 11.29], [2.8, 1.62, 13.58], [-1.4, 4.05, 13.58], [-0.0, 1.62, 13.58], [1.4, 4.05, 13.58], [0.0, 3.24, 15.89], [4.21, 0.81, 15.85], [2.81, 3.24, 15.84], [1.4, 0.81, 15.85], [-2.8, 4.86, 18.13], [1.41, 2.43, 18.12], [2.81, 0.01, 18.12], [4.2, 2.43, 18.12], [-1.4, 2.43, 31.65], [-1.39, 4.05, 29.38], [4.21, 0.81, 27.15], [-1.39, 2.43, 24.93], [-1.4, 4.05, 22.67], [2.8, 3.24, 20.39], [2.81, 0.0, 31.65], [2.81, 1.62, 29.38], [0.01, 3.24, 27.15], [0.0, 4.85, 24.93], [2.8, 1.62, 22.72], [1.4, 0.81, 20.39], [1.41, 2.43, 31.65], [1.41, 4.05, 29.38], [1.41, 0.81, 27.15], [1.4, 2.43, 24.93], [1.4, 4.05, 22.67], [-0.0, 3.24, 20.39], [0.0, 0.0, 31.65], [0.01, 1.62, 29.38], [2.81, 3.24, 27.15], [-2.8, 4.86, 24.91], [0.0, 1.62, 22.66], [4.21, 0.81, 20.39]], "relaxed_positions_A": [[2.8, 1.62, 6.83], [-1.39, 4.04, 6.76], [-0.0, 1.64, 6.75], [1.38, 4.04, 6.76], [-0.01, 3.24, 8.99], [4.21, 0.81, 9.02], [2.8, 3.24, 9.02], [1.4, 0.81, 9.02], [5.61, 0.0, 11.29], [1.4, 2.43, 11.29], [2.8, 0.0, 11.29], [-1.4, 2.43, 11.29], [2.8, 1.62, 13.58], [-1.4, 4.05, 13.58], [0.0, 1.62, 13.58], [1.4, 4.05, 13.58], [0.0, 3.24, 15.87], [4.21, 0.81, 15.86], [2.8, 3.23, 15.86], [1.41, 0.81, 15.86], [-2.8, 4.86, 18.11], [1.41, 2.42, 18.14], [2.81, 0.01, 18.14], [4.2, 2.42, 18.14], [-1.46, 2.47, 31.64], [-1.46, 4.08, 29.37], [4.15, 0.84, 27.14], [-1.42, 2.45, 24.92], [-1.4, 4.05, 22.67], [2.81, 3.24, 20.4], [2.75, 0.04, 31.64], [2.75, 1.65, 29.37], [-0.05, 3.27, 27.14], [-0.02, 4.87, 24.92], [2.81, 1.62, 22.7], [1.41, 0.8, 20.4], [1.35, 2.47, 31.64], [1.35, 4.08, 29.37], [1.35, 0.84, 27.14], [1.38, 2.44, 24.92], [1.4, 4.05, 22.67], [0.01, 3.24, 20.38], [-0.06, 0.04, 31.64], [-0.05, 1.65, 29.37], [2.75, 3.27, 27.14], [-2.83, 4.87, 24.91], [0.0, 1.62, 22.67], [4.22, 0.8, 20.4]], "largest_force_eV_per_A": 0.015}, "run_times": ["structure search with the learned potential PET-MAD and D3 (48 atoms): 69 s on 16 vCPUs (Intel Xeon).", "r²SCAN+rVV10 relaxation of a slab in our DFT code, 3 runs (24 to 48 atoms): 27 to 148 s each on 16 vCPUs (AMD EPYC).", "r²SCAN+rVV10 single point of a slab in our DFT code, 3 runs (24 to 48 atoms): 39 to 250 s each on 16 vCPUs (AMD EPYC, Intel Xeon)."]}